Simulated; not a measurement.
{"formula": "Mn2Pd2PtCu2", "space_group": "C2/m", "property": "Bader charges", "method": {"name": "r²SCAN, with Bader's analysis of the density", "program": "our DFT code", "known_error": "In our tests on over 100 crystals, our DFT code's and VASP's mean charges of an element differed by 0.01 e in the median, and by about 0.3 e at most, in perchlorates, where our DFT code's match a calculation with all the electrons."}, "notes": ["A Bader charge is not an oxidation state: in a salt it's usually smaller, and in an alloy it also counts how the atoms share the space.", "Our own script averages the atoms' charges, and gives any maximum of the density on a bond between two like atoms of a non-metal or metalloid to those atoms.", "Electrons between the atoms, as in an electride, count as an atom's unless the density has a maximum there.", "The values leave out spin–orbit coupling.", "The remaining notes are on the crystal's structure and ground state.", "r²SCAN can give a metal moments that are too large, or that the real one lacks, and can choose the wrong order."], "values": {"mean_charges_e": {"Mn": 0.91, "Pd": -0.49, "Pt": -0.96, "Cu": 0.06}, "mean_basin_volumes_Å3": {"Mn": 10.7, "Pd": 16.4, "Pt": 19.4, "Cu": 12.0}}, "structure": {"cell": {"a": 8.291, "b": 3.92, "c": 6.09, "beta": 99.4}, "sites": [["Mn", "4i", 0.2921, 0, 0.8464], ["Pd", "4i", 0.4161, 0, 0.2897], ["Pt", "2a", 0, 0, 0], ["Cu", "4i", 0.1366, 0, 0.4318]], "relaxed_in": "r²SCAN", "starting_structure": "a calculated one from the Alexandria database"}, "ground_state": {"method": "r²SCAN", "program": "our DFT code", "energy_above_hull_meV_per_atom": 66, "magnetic_order": "antiferromagnetic"}, "run_times": {"this_property": ["Our DFT code, r²SCAN single point with Bader charges (14 atoms, 480 k-points, spin-polarised): 65 s on 16 vCPUs (AMD EPYC)."]}}